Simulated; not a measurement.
{"formula": "Li2MnI4", "space_group": "I-42m", "property": "orbital make-up of the electronic states", "method": {"name": "r²SCAN+U+rVV10 (U = 1.7 eV on Mn), with Löwdin's projections of the states", "program": "our DFT code", "known_error": "In our tests on eleven compounds of Cr to Ni, VASP's U, which acts on other orbitals than our DFT code's, gave the d states 1 to 9 points more of the valence edge, in one made the lowest empty state another band's, and moved the d states' centre up by up to 0.4 eV and the anion's p down by up to 0.6 in the five where those were compared, while another choice of orbitals often changes a share by 10 to 60% of itself."}, "notes": ["Our DFT code projects the states on free atoms' orbitals, made orthogonal by Löwdin's method, and our own script averages over energy, so counts and shares are approximate.", "A shell's centre is the mean energy of the middle 80% of its filled states, over all its element's atoms, and its marks are the means around their 10% and 90% points. Its count includes its share of the bonds, so a formally empty shell has one too.", "Energies are from the valence-band top, and states are counted down to −12 eV, or −17 for I 5p. A shell may have gaps between its marks, so its centre is a mean and needn't be a level. Weight in a distant band can pull a mark far out, and the centre too.", "The U lowers the filled states of the shell that it acts on and raises the empty ones, so these figures depend on its size.", "The shares of the highest filled and the lowest empty state are means over any states that are degenerate with them. Those within 0.3 eV can differ, since a flatter band nearby can outweigh that state.", "The rest of the states lies in shells that aren't named, such as most elements' outer s, or in no orbital, as between the atoms. Most metals' empty p shells aren't projected on, so their neighbours' counts and shares take in part of that weight.", "These states are calculated without spin–orbit coupling, which would split I 5p.", "The remaining notes are on the crystal's structure and ground state.", "In our tests on five chlorides and bromides, the gap in r²SCAN with a U was up to 1.5 eV too narrow.", "With spin–orbit coupling a gap in r²SCAN+U+rVV10 is usually too narrow, so it needn't be nearer the real one than the gap without.", "r²SCAN+U+rVV10 can choose the wrong magnetic order, or give one to a crystal that really has none."], "caution": "The crystal's structure or ground state is in some doubt; see the notes after the results.", "values": {"filled_shells": {"Mn 3d": {"electrons_per_atom": 5.3, "centre_eV": -3.51, "lower_mark_eV": -3.8, "upper_mark_eV": -1.2}, "I 5p": {"electrons_per_atom": 5.6, "centre_eV": -1.4, "lower_mark_eV": -2.8, "upper_mark_eV": -0.4}}, "shares_within_0.3_eV_of_the_valence_band_top_percent": {"I 5p": 90, "Mn 3d": 9, "the rest": 1}, "shares_within_0.3_eV_of_the_conduction_band_bottom_percent": {"Mn 3d": 83, "I 5p": 6, "the rest": 11}, "shares_of_the_highest_filled_state_percent": {"I 5p": 91, "Mn 3d": 8, "the rest": 1}, "shares_of_the_lowest_empty_state_percent": {"Mn 3d": 86, "I 5p": 4, "the rest": 10}}, "structure": {"cell": {"a": 6.868, "c": 10.464}, "sites": [["Li", "4c", 0, 0.5, 0], ["Mn", "2a", 0, 0, 0], ["I", "8i", 0.2416, 0.2416, 0.132]], "relaxed_in": "r²SCAN+U+rVV10 (U = 1.7 eV on Mn)", "starting_structure": "a calculated one from the Alexandria database"}, "ground_state": {"method": "r²SCAN+U+rVV10", "program": "our DFT code", "energy_above_hull_meV_per_atom": 53, "magnetic_order": "antiferromagnetic"}, "notes_on_the_results": {"notes": ["The remaining notes are on the crystal's structure and ground state.", "The crystal's relaxation moved far from the starting structure.", "Another structure of this formula, one built by analogy in space group Cmmm, lies 52 meV per atom below the crystal."]}, "run_times": {"this_property": ["Our DFT code, r²SCAN+U+rVV10 single point with density of states (14 atoms, 48 k-points, 384-point k-mesh for the density of states, spin-polarised): 2.6 min on 16 vCPUs (Intel Xeon)."]}}